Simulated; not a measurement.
{"step": "Si2Cl6* → SiCl2SiCl3* + Cl*", "covered_by": "Br*, 6 in the cell, or 4.8 a nm²", "face": "tetragonal MoSi₂(112)", "about": "Part of a network of reactions for the thermal atomic layer deposition of MoSi2 on itself. The slab was cut from the crystal at rev-vdW-DF2's lattice (a = 3.215, c = 7.867 Å), and is 8.3 Å thick, with its lowest 57% of atoms held and Si outermost. In rev-vdW-DF2 it had the lowest surface energy of 19 endings of 9 low-index faces that aren't polar, each in its smallest cell, at chemical potentials midway between those of the film's equilibria with its two neighbouring solids. In rev-vdW-DF2's tests of this slab with Cl, CO and an adatom, a finer k-mesh than the energies' moved an energy of adsorption by up to 0.02 eV (1.8%), a wider cell (where the site was the same) by 0.03 eV (2.3%), and more held layers by 0.09 eV (7.4%), where the percentages are of those energies' mean size. Its outer atoms shift off their symmetric places, in patterns that lie within 0.02 eV a cell of one another. The film is taken to be this form of the crystal, though it may grow in another, or be amorphous.", "method": "Plane-wave PAW DFT in our DFT code. rev-vdW-DF2 made the structures and vibrations, from starts that learned potentials proposed, and r²SCAN+rVV10, optB88-vdW and RPBE are single points on those structures. optB88-vdW is close kin to rev-vdW-DF2, so their agreement shows little. RPBE has no dispersion, so it binds large fragments too weakly, to the slab and to each other. A star marks what is adsorbed. Energies are electronic, with no zero-point energy unless they say so. PET-MAD ran with D3 dispersion. The slab is Mo24Si60, with its lowest 48 atoms held, in a cell of 1.24 nm² by 30 Å, with a dipole correction. Its k-mesh is 2×2 shifted for structures and 3×3 for energies, which are extrapolated from a Gaussian smearing of 0.2 eV. Each energy had a search for lower electronic states. rev-vdW-DF2's also tested for a magnet, and the other methods have spin only where it found one. In a bond or a structure the slab's atoms are marked (s) and the layer's (l), and z is from the slab's highest atom under the layer alone. Atoms count as bonded within 1.22 times the sum of their covalent radii plus 0.1 Å, and hollows of different stacking aren't told apart. Wavenumbers are with the slab held still, so by the reduced mass the stretch of a bond to one of its atoms is too low, by up to about half where that atom is much the lighter. The layer is held still too, so the stretch of a heavy atom's bond to one of its light atoms can be several times too low. The layer's copies are spectators, and whatever the equation names is added to them. Every structure has that same count, which stay whole on the slab but are arranged anew, and its energy is taken against the layer alone, as its own search arranged it, which needn't be the lowest way. What is added can squeeze the spectators into the rest of a small cell, which can cost more than on a wide face at this coverage. Only a metal atom that is added, bare or in a complex, may bond to spectators, and not if one of its ligands is their like. Any other bond to one counts as another species, and so as another step. Whether such a layer would form, or last at a process's temperature, isn't tested here. Each reactant and product is at its lowest found, in a cell of its own with the whole layer. But Si2Cl6* was sought by landing the free molecule, so a lower form may lie behind a barrier. A path may pass through such a form, and the values still count from the given one.", "the_layer_alone_in_rev-vdW-DF2": {"copies_by_their_bonds": {"Br to 1 Si": 6}}, "search": "The learned potential PET-MAD began 18 scans and 40 guesses with the bonds half made, tried tops in 112 further arrangements of the spectators, and refined the lowest. DFT tried 2 of its lowest paths, and a lower one may exist. Moves between sites, of the spectators too, are taken to be faster than the step.", "known_errors": ["Against 15 barriers of small molecules on Ru, Rh, Ir and NiAl, derived from measurements (three are those of functionals that match molecular beams, one of them RPBE), the mean absolute error was 0.41 eV (46% of the mean size) in rev-vdW-DF2, 0.50 (55%) in r²SCAN+rVV10, 0.35 (39%) in optB88-vdW and 0.16 (18%) in RPBE. On average rev-vdW-DF2 put the 7 from the gas 0.56 eV (77%) too low, the 5 splittings on the surface 0.29 eV (31%) too low and the 3 recombinations 0.28 eV (22%) too high. In rev-vdW-DF2, 29 differences between them of over 0.2 eV (0.87 on average) were 58% off, and 86% had the right sign. So rev-vdW-DF2 missed our pass mark (0.2 eV and 25%, with differences under 50% off and 85% right in sign). RPBE met it. Trends between faces are barely tested. No measured case had a halogen, a precursor or a large ligand, or was on Mo or a silicide.", "That check is of clean faces. Among spectators only two values were checked, water's binding among O on Ru and CO's barrier to burning among O on Rh (with 0.44 of a layer, against the measured 0.5), and the mean absolute error was 0.18 eV (20% of the mean size) in rev-vdW-DF2, 0.33 (37%) in r²SCAN+rVV10, 0.18 (21%) in optB88-vdW and 0.27 (30%) in RPBE. These are too few for a pass.", "A lower arrangement may exist. A fragment that is no step's reactant has seldom had such a start.", "Of 161 random states and tops on covered faces, a search twice as long from another seed found one lower by over 0.1 eV for 29 (18%), by 1.12 eV at most, and only a higher one for 25. It found one for 1 of the 2 that had none.", "In 14 random cases with no spin in the narrower cells, VASP's r²SCAN+rVV10 gave the saddles' heights over their two ends within 0.008 eV of this program's on average (1.0% of their mean size), and 0.04 eV at worst."], "outcome": "The top is a saddle that was converged on DFT's forces, with a negative curvature along its mode. DFT relaxations from its two sides gave the structures before and after it. Those could stop at 0.05 eV/Å, so either may be a shelf and no true minimum. The saddle's mode hardly changes the reacting Si–Cl distance, so it's mainly another motion, such as a turn, a slide or an approach to the slab.", "top_above_the_reactants_eV": {"covered": {"rev-vdW-DF2": 1.62, "r²SCAN+rVV10": 1.77, "optB88-vdW": 1.59, "RPBE": 3.32, "range": "1.73 eV, 83% of their mean size (0.18 eV without RPBE)"}, "clean": {"rev-vdW-DF2": 0.31, "r²SCAN+rVV10": 0.45, "optB88-vdW": 0.3, "RPBE": 0.79}}, "top_above_the_free_molecule_eV": {"covered": {"rev-vdW-DF2": 1.24, "r²SCAN+rVV10": 1.35, "optB88-vdW": 1.04, "RPBE": 3.54, "range": "2.50 eV, 139% of their mean size (0.31 eV without RPBE)", "signs": "agree"}, "clean": {"rev-vdW-DF2": -0.27, "r²SCAN+rVV10": -0.15, "optB88-vdW": -0.43, "RPBE": 1.16}}, "rise_of_the_top_from_the_clean_face_eV": {"rev-vdW-DF2": 1.52, "r²SCAN+rVV10": 1.5, "optB88-vdW": 1.47, "RPBE": 2.37, "range": "0.90 eV, 52% of their mean size (0.05 eV without RPBE)", "signs": "agree"}, "rates": {"about": "By transition-state theory, at kT/h over the highest in free energy of the top and the two sides, with no tunnelling, diffusion or count of equivalent paths. Where two fragments meet, a constant is per site, and is to be multiplied by both coverages. The adsorbate's atoms vibrate harmonically on a rigid slab, with imaginary modes and those under 50 cm⁻¹ raised to that, which understates the entropy of what is loosely bound. They leave out the layer's own vibrations and the entropy of its arrangements. The products apart have no energy here, so no rise to them is counted.", "°C": [200, 300, 400], "forward": {"rev-vdW-DF2_zero_point_change_to_the_top_eV": -0.03, "rev-vdW-DF2_prefactor_over_the_top_at_300_°C_per_s": "3.2e+11", "log10_rate_constant_per_s": {"rev-vdW-DF2": [-5.5, -2.5, -0.4], "r²SCAN+rVV10": [-7.1, -3.8, -1.5], "optB88-vdW": [-5.1, -2.2, -0.2], "RPBE": [-23.6, -17.4, -13.1], "range": [18.5, 15.2, 12.9], "range_without_RPBE": [2.0, 1.6, 1.3]}}, "from_the_gas": {"about": "Of an ideal gas that is trapped at every collision, and then either leaves or takes this step, on 15 sites a nm². It assumes a free way to where the path begins, which may be a ready hole in the layer, so the real chance may be orders of magnitude lower.", "collisions_per_site_and_s_at_10_Pa": [4900.0, 4500.0, 4100.0], "log10_chance_per_collision_if_the_way_in_is_free": {"rev-vdW-DF2": [-19.0, -16.5, -14.7], "r²SCAN+rVV10": [-20.1, -17.4, -15.5], "optB88-vdW": [-16.8, -14.7, -13.2], "RPBE": [-43.4, -36.7, -31.9], "range": [26.6, 22.0, 18.7], "range_without_RPBE": [3.3, 2.7, 2.3]}}}, "in_rev-vdW-DF2": {"apart": {"Si2Cl6*": "it lies clear of the slab"}, "along_the_path": {"before": {"eV_against_the_top_on_the_structures_mesh": -0.99, "parting_Si5–Cl6_Å": 2.04, "bonded": "no bond to the slab"}, "top": {"eV_against_the_top_on_the_structures_mesh": 0.0, "parting_Si5–Cl6_Å": 2.22, "bonded": "Si to 1 Si"}, "after": {"eV_against_the_top_on_the_structures_mesh": -0.65, "parting_Si5–Cl6_Å": 3.15, "bonded": "Si to 1 Si; Cl to 1 Si"}}, "at_the_top": {"bonds_to_the_slab_Å": {"Si5–Si(s)": [2.47]}, "own_bonds_Å": {"Cl1–Si2": 2.06, "Si2–Cl3": 2.06, "Si2–Cl4": 2.06, "Si2–Si5": 2.37, "Si5–Cl6": 2.22, "Si5–Cl7": 2.23, "Si5–Cl8": 2.12}, "bader_charge_e": -0.5, "bader_charges_e": {"Cl1": -0.72, "Si2": 2.08, "Cl3": -0.72, "Cl4": -0.73, "Si5": 1.67, "Cl6": -0.67, "Cl7": -0.69, "Cl8": -0.71}, "work_function_eV": {"the_layer_alone": 5.67, "with_it": 6.17}, "wavenumbers_cm-1": "11i 19 25 42 65 70 85 89 115 119 134 149 158 162 191 193 218 263 359 365 448 540 554 555", "to_the_nearest_spectators_Å": ["Cl6–Br(l) 3.27", "Cl8–Br(l) 3.49", "Cl7–Br(l) 3.53"], "structure_Å": "Cl1 0.00 0.00 5.81; Si2 0.68 1.63 4.76; Cl3 -0.25 3.29 5.55; Cl4 2.71 1.81 5.05; Si5 0.25 1.40 2.44; Cl6 1.06 -0.67 2.51; Cl7 0.60 3.58 2.15; Cl8 -1.86 1.20 2.45; Si(s) 0.59 1.18 0.01; Br(l) 3.77 -2.48 2.25; Br(l) -5.05 2.05 1.30; Br(l) -2.76 4.65 2.22"}}, "notes": ["On the clean face, the saddle's mode hardly changes the reacting Cl–Si distance, so it's mainly another motion, such as a turn, a slide or an approach to the slab.", "In RPBE the reactant lies above the free molecule at this structure, so barriers and rates from that state mean little there."], "notes_on_the_results": {"doubts": ["The top, with the layer, moves an atom of the slab by about 0.81 Å, so it doesn't simply lie on the face as that was cut."]}, "run_times": ["a search for a fragment's layers with the learned potential PET-MAD (102 atoms): 2,178 s on 16 vCPUs (AMD EPYC).", "anneals by molecular dynamics, and relaxations with a learned potential, and not DFT (90 atoms): 118 s on one shared H100.", "relaxations with a learned potential, and not DFT (90 atoms): 1 s on one shared H100.", "rev-vdW-DF2 relaxation of a slab in our DFT code, 4 runs (90 atoms): 54 to 133 s each on 16 vCPUs (AMD EPYC).", "rev-vdW-DF2 single point on a slab in our DFT code, with a search for lower electronic states, 4 runs (90 to 98 atoms): 48 to 329 s each on 16 vCPUs (AMD EPYC, Intel Xeon).", "a search for a fragment's poses with the learned potential PET-MAD (92 atoms): 610 s on 16 vCPUs (AMD EPYC).", "a search for a step's saddles with the learned potential PET-MAD, 2 runs (92 to 98 atoms): 1,423 to 1,822 s each on 16 vCPUs (AMD EPYC, Intel Xeon).", "a search for a fragment's poses among spectators with the learned potential PET-MAD (98 atoms): 464 s on 16 vCPUs (AMD EPYC).", "rev-vdW-DF2 search for a saddle and its ends in our DFT code, with the learned potential PET-MAD choosing the steps (98 atoms): 5,589 s on 16 vCPUs (Intel Xeon).", "r²SCAN+rVV10 single point on a slab in our DFT code, with a search for lower electronic states, 2 runs (90 to 98 atoms): 108 to 288 s each on 16 vCPUs (AMD EPYC, Intel Xeon).", "optB88-vdW single point on a slab in our DFT code, with a search for lower electronic states, 2 runs (90 to 98 atoms): 53 to 102 s each on 16 vCPUs (AMD EPYC, Intel Xeon).", "RPBE single point on a slab in our DFT code, with a search for lower electronic states, 2 runs (90 to 98 atoms): 35 to 257 s each on 16 vCPUs (AMD EPYC, Intel Xeon).", "rev-vdW-DF2 force constants of an adsorbate by finite differences in our DFT code, 2 runs (98 atoms): 356 to 404 s each on 16 vCPUs (AMD EPYC)."]}